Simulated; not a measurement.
{"formula": "CoGaAsO", "space_group": "P4/nmm", "property": "band gap", "method": {"name": "HSE06, without phonons or spin–orbit coupling", "program": "dft", "known_error": "In our tests HSE06 left no gap in two magnets that are measured to have one of about 1 eV or more."}, "notes": ["The calculation keeps the crystal's symmetry, so it could miss a gap that needs orbitals or charges to order, or atoms to pair."], "caution": "Some of these results are doubtful; see the notes after them.", "structure": {"origin_choice": 2, "cell": {"a": 3.621, "c": 9.542}, "sites": [["Co", "2a", 0.75, 0.25, 0], ["Ga", "2c", 0.25, 0.25, 0.4103], ["As", "2c", 0.25, 0.25, 0.8544], ["O", "2b", 0.75, 0.25, 0.5]], "relaxed_in": "r²SCAN", "starting_structure": "a calculated one from the Open Quantum Materials Database"}, "values": {"band_gap_eV": 0.0, "sizes_of_the_largest_moments_within_atomic_spheres_μB": {"Co": 1.56, "As": 0.15}}, "ground_state": {"method": "r²SCAN", "program": "dft", "energy_above_hull_meV_per_atom": 436, "band_gap_eV": 0.0, "magnetic_order": "antiferromagnetic"}, "notes_on_the_results": {"notes": ["The moments change markedly in HSE06: one on Co is 1.56 μB, against 0.16 μB in r²SCAN.", "The remaining notes are on the crystal's structure and ground state.", "DFT often gives a metal weak moments that the real one lacks, so this one's may not be real."]}, "run_times": {"this_property": ["HSE06 single point with band energies (16 atoms, 98 k-points, bands at 7 k-points, spin-polarised): 3.5 min on 16 vCPUs (AMD EPYC).", "PBEsol+U single point (16 atoms, 16 k-points, spin-polarised): 8 s on 4 vCPUs (AMD EPYC).", "HSE06 single point (16 atoms, 98 k-points, spin-polarised): 70 s on 16 vCPUs (AMD EPYC).", "Together these used 74 vCPU-minutes."]}}